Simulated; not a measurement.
{"formula": "Rb3Y2NpSe6", "space_group": "C2/m", "property": "orbital make-up of the electronic states", "method": {"name": "r²SCAN+rVV10, with Löwdin's projections of the states", "program": "our DFT code", "known_error": "In our tests on 61 crystals, our DFT code and VASP agreed within 0.05 eV on a centre and 1 point on a share nine times in ten, but another choice of orbitals often changes a share by 10 to 60% of itself, and typically moves a centre by 0.1 eV, or by 0.3 for an early metal's d and 0.7 for a metal's p."}, "notes": ["Our DFT code projects the states on free atoms' orbitals, made orthogonal by Löwdin's method, and our own script averages over energy, so counts and shares are approximate.", "A shell's centre is the mean energy of the middle 80% of its filled states, over all its element's atoms, and its marks are the means around their 10% and 90% points. Its count includes its share of the bonds, so a formally empty shell has one too.", "Energies are from the valence-band top, and states are counted down to −12 eV, or −17 for Rb 4p, Y 4d, Np 6d and Se 4p. A shell may have gaps between its marks, so its centre is a mean and needn't be a level. Weight in a distant band can pull a mark far out, and the centre too.", "In reality the 5f states of Np are much changed by spin–orbit coupling and by correlation, which are left out, so their figures are only a rough guide.", "The shares of the highest filled and the lowest empty state are means over any states that are degenerate with them. Those within 0.3 eV can differ, since a flatter band nearby can outweigh that state.", "The rest of the states lies in shells that aren't named, such as most elements' outer s, or in no orbital, as between the atoms. Most metals' empty p shells aren't projected on, so their neighbours' counts and shares take in part of that weight.", "The d shells of Y and Np are wide enough to take in part of the neighbours' states, so their weight in the filled states can be too high.", "These states are calculated without spin–orbit coupling, which would split Rb 4p and Se 4p.", "The remaining notes are on the crystal's structure and ground state.", "A partly filled 5f shell has several states in r²SCAN, and a calculation can end in one that is up to 0.1 eV per atom above the lowest, with another gap and another ranking of the magnetic orders.", "The ground state's moments on neptunium are the spins alone, without the orbital moments that spin–orbit coupling brings. The real moments on neptunium, and their order, may be quite different, or they may vanish.", "r²SCAN puts the filled 5f levels of neptunium too high and the empty ones too low, so the real gap may be much wider than r²SCAN's.", "With spin–orbit coupling a gap in r²SCAN+rVV10 is usually too narrow, so it needn't be nearer the real one than the gap without.", "r²SCAN+rVV10 can choose the wrong magnetic order, or give one to a crystal that really has none."], "caution": "The crystal's structure or ground state is in some doubt; see the notes after the results.", "structure": {"cell": {"a": 7.349, "b": 12.741, "c": 8.271, "beta": 107.29}, "sites": [["Rb", "2a", 0, 0, 0], ["Rb", "4g", 0, 0.3346, 0], ["Y", "4h", 0, 0.1671, 0.5], ["Np", "2d", 0, 0.5, 0.5], ["Se", "4i", 0.2266, 0, 0.6988], ["Se", "8j", 0.2361, 0.3298, 0.6992]], "relaxed_in": "r²SCAN+rVV10", "starting_structure": "a calculated one from the Alexandria database"}, "values": {"filled_shells": {"Rb 4p": {"electrons_per_atom": 6.0, "centre_eV": -11.55, "lower_mark_eV": -12.0, "upper_mark_eV": -11.4}, "Y 4d": {"electrons_per_atom": 1.7, "centre_eV": null, "lower_mark_eV": null, "upper_mark_eV": -2.1}, "Np 6d": {"electrons_per_atom": 1.9, "centre_eV": null, "lower_mark_eV": null, "upper_mark_eV": -2.3}, "Np 5f": {"electrons_per_atom": 4.2, "centre_eV": -0.32, "lower_mark_eV": -1.7, "upper_mark_eV": -0.1}, "Se 4p": {"electrons_per_atom": 4.9, "centre_eV": -2.59, "lower_mark_eV": -3.7, "upper_mark_eV": -1.7}}, "shares_within_0.3_eV_of_the_valence_band_top_percent": {"Np 5f": 88, "Se 4p": 9, "Y 4d": 2, "the rest": 1}, "shares_within_0.3_eV_of_the_conduction_band_bottom_percent": {"Y 4d": 46, "Np 6d": 22, "Np 5f": 8, "Se 4p": 7, "the rest": 17}, "shares_of_the_highest_filled_state_percent": {"Np 5f": 79, "Se 4p": 18, "Y 4d": 2, "the rest": 1}, "shares_of_the_lowest_empty_state_percent": {"Y 4d": 50, "Np 6d": 24, "Se 4p": 6, "the rest": 20}}, "ground_state": {"method": "r²SCAN+rVV10", "program": "our DFT code", "energy_above_hull_meV_per_atom": 2, "magnetic_order": "antiferromagnetic", "kind_of_order_is_decided_in_this_method": false}, "notes_on_the_results": {"notes": ["Part of Y 4d lies far down, among the s bands, which pull its lower mark down to −11.3 eV, and can pull its centre too, which comes out at −3.55 eV, so neither is given as a value.", "Part of Np 6d lies far down, among the s bands, which pull its lower mark down to −12.8 eV, and can pull its centre too, which comes out at −4.16 eV, so neither is given as a value.", "The highest energy at which Rb 4p holds most of the states is −11.13 eV, and the next band begins 6.85 eV above that.", "The remaining notes are on the crystal's structure and ground state.", "The ground state's band edges weren't searched for again with spin–orbit coupling, so its gap with that may be too wide."]}, "run_times": {"this_property": ["Our DFT code, r²SCAN+rVV10 single point with density of states (24 atoms, 36 k-points, 288-point k-mesh for the density of states, spin-polarised): 7.7 min on 16 vCPUs (Intel Xeon)."]}}